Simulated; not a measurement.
{"material": "amorphous Si₉₁Sr₉ oxynitride with 22% N", "family": "silicate glasses and oxynitrides", "design": {"base": "Si", "second": "Sr", "second_percent": 9, "third": null, "third_percent": 0, "fourth": null, "fourth_percent": 0, "nitrogen": 22}, "nominal_atomic_percent": {"N": 13.91, "O": 49.33, "Si": 33.45, "Sr": 3.31}, "method": "One cell of this glass, which learned potentials quenched from the melt and DFT then relaxed. One cell's values scatter about the glass's. Springs kept the hot anions from pairing. So fast a quench leaves more disorder than a real glass has, and the composition may really crystallise or unmix. VASP then calculated the cells in r²SCAN+rVV10 at one k-point, without spin. A cell counts as relaxed if no force is over 0.15 eV/Å. A learned potential proposes how the ions follow a strain or a field, and directions in which it slides are pinned. That can leave one cell's modulus a fifth too high. The moduli are Voigt's averages, an upper bound. Neighbours are counted within 1.32 times the cation's usual distance to its three nearest anions, and their means are over the cations. The mean bond length averages each kind of bond's median. The formation energy is from the elements' crystals and molecules, whose runs had their own cutoff and k-meshes, with no correction. The electrons' responses are plain r²SCAN's. The spectrum is of independent electrons on a finer mesh, with the empty bands raised by HSE06's shift. Tauc's line is fitted where α is 30,000 to 200,000 per cm, and no gap is given where it ends well below the cells' lowest transitions. The index is at 633 nm, from ε∞ in a finite field, with that spectrum's dispersion.", "check_against_measurements": {"summary": "Against measurements on dense films and bulk glasses of oxides and oxynitrides, this method's mean error, and its root-mean-square error in a change, were: density 1% low and 5% (45 cases); Young's modulus 18% low and 21% (29 cases); index 1% high and 3% (34 cases); dielectric constant κ 3% low and 37% (76 cases); Tauc gap 13% low and 23% (31 cases, and 1 with no value). Over amorphous materials of all sorts, they were 1% high and 2% for 50 bond lengths, and 1% high and 13% for 53 coordination numbers. No formation energy or thermal conductivity was compared.", "properties": {"density": {"bar": "met", "least_change_taken_as_resolved": "12%"}, "Young's modulus": {"bar": "missed, with an error in a change of 21% (23% among films), against a bar of 11% and 64% for predicting no change", "least_change_taken_as_resolved": "26%"}, "refractive index": {"bar": "missed, with an error in a change of 4.1% among films, against a bar of 3.5% and 19% for predicting no change", "least_change_taken_as_resolved": "7%"}, "dielectric constant κ": {"bar": "missed, with an error in a change of 37% (45% among films), against a bar of 15% and 90% for predicting no change", "least_change_taken_as_resolved": "57%"}, "Tauc gap": {"bar": "missed, with an error in a change of 23%, against a bar of 9% and 39% for predicting no change", "least_change_taken_as_resolved": "26%"}, "mean bond length": {"bar": "missed, with an error in a change of 2.7% among films, against a bar of 2% and 22% for predicting no change", "least_change_taken_as_resolved": "4%"}, "mean coordination number": {"bar": "missed, with an error in a change of 13% (15% among films), against a bar of 10% and 69% for predicting no change", "least_change_taken_as_resolved": "17%"}}}, "atoms_in_the_cell": {"N": 14, "O": 50, "Si": 34, "Sr": 3}, "density_g_per_cm3": 2.608, "youngs_modulus_gpa": 96.599, "mean_coordination": 4.162, "mean_bond_length_angstrom": 1.757, "formation_energy_ev_per_atom": -2.522, "bulk_modulus_gpa": 58.098, "shear_modulus_gpa": 39.496, "failures": [], "structure_from_the_learned_potential": {"cubic_cell_side_angstrom": 11.214, "positions_angstrom": {"N": [[6.418, 6.963, 3.444], [5.358, 5.661, 8.345], [0.98, 2.773, 2.107], [7.173, 9.19, 4.184], [2.21, 0.416, 0.874], [7.735, 4.389, 7.939], [7.824, 10.119, 8.963], [0.559, 9.161, 0.82], [9.049, 7.741, 4.863], [6.891, 6.527, 6.17], [9.397, 5.151, 5.771], [10.972, 0.137, 2.259], [1.766, 0.903, 6.55], [2.523, 3.221, 6.968]], "O": [[0.042, 1.441, 4.422], [6.96, 4.041, 5.317], [0.84, 10.24, 4.699], [0.046, 6.664, 4.162], [0.806, 2.041, 8.951], [1.113, 7.774, 8.929], [5.424, 2.797, 7.745], [4.787, 11.114, 1.507], [4.773, 4.825, 2.925], [2.38, 2.498, 4.394], [11.093, 6.993, 6.754], [9.3, 10.427, 0.213], [4.553, 1.771, 11.018], [4.514, 7.661, 6.265], [5.875, 8.89, 1.545], [10.366, 9.469, 9.268], [3.357, 9.189, 0.468], [2.555, 7.442, 4.33], [6.883, 1.402, 5.958], [2.182, 5.875, 7.538], [7.606, 2.29, 0.714], [9.543, 9.041, 2.418], [9.477, 5.932, 10.886], [5.953, 6.166, 0.89], [5.456, 10.009, 10.327], [3.036, 4.22, 0.93], [6.202, 3.726, 10.04], [4.38, 1.365, 5.817], [2.963, 9.64, 5.903], [9.537, 10.575, 4.503], [10.982, 2.97, 6.806], [3.768, 2.193, 2.299], [9.689, 0.787, 9.194], [4.303, 5.141, 6.004], [0.012, 5.383, 8.902], [7.474, 4.627, 2.459], [1.934, 5.057, 5.114], [11.113, 3.864, 4.3], [1.522, 5.526, 2.527], [5.647, 0.087, 7.861], [0.698, 9.845, 7.32], [6.726, 1.146, 9.942], [5.676, 3.334, 1.229], [4.528, 8.968, 3.876], [7.135, 2.209, 3.381], [11.068, 1.45, 0.049], [0.508, 4.802, 0.248], [1.716, 10.163, 9.807], [9.024, 2.467, 5.271], [9.975, 3.398, 9.981]], "Si": [[2.906, 1.972, 5.839], [10.427, 10.009, 1.325], [2.799, 4.826, 6.475], [10.136, 3.628, 5.582], [10.98, 11.169, 3.927], [1.928, 9.969, 0.23], [6.166, 2.343, 10.904], [7.14, 3.104, 2.019], [6.139, 4.132, 8.44], [5.546, 1.424, 6.949], [5.925, 8.591, 3.134], [1.604, 10.47, 6.138], [10.21, 6.628, 5.435], [0.883, 2.679, 3.808], [10.647, 1.95, 9.818], [4.877, 9.766, 0.609], [5.25, 6.266, 6.787], [6.397, 10.911, 9.312], [8.854, 9.183, 3.917], [1.604, 6.179, 4.048], [3.79, 1.096, 1.081], [9.204, 10.474, 9.801], [1.498, 4.285, 1.414], [7.321, 7.451, 4.819], [0.768, 1.225, 1.336], [7.767, 5.035, 6.429], [10.511, 4.898, 10.274], [0.7, 9.331, 8.869], [7.431, 2.573, 4.936], [0.778, 6.489, 8.025], [1.136, 2.299, 7.407], [4.229, 3.701, 1.904], [6.145, 5.682, 2.365], [3.646, 8.395, 5.111]], "Sr": [[10.748, 6.937, 1.507], [7.107, 6.365, 10.13], [8.736, 0.04, 6.868]]}}, "structure_relaxed_by_dft": {"cubic_cell_side_angstrom": 11.212, "positions_angstrom": {"N": [[6.434, 6.954, 3.444], [5.355, 5.64, 8.335], [0.973, 2.786, 2.102], [7.167, 9.181, 4.188], [2.205, 0.411, 0.894], [7.739, 4.314, 7.892], [7.821, 10.09, 8.954], [0.552, 9.158, 0.841], [9.054, 7.771, 4.904], [6.895, 6.531, 6.185], [9.405, 5.17, 5.765], [10.953, 0.148, 2.267], [1.768, 0.907, 6.545], [2.533, 3.223, 6.963]], "O": [[0.053, 1.449, 4.424], [6.976, 4.066, 5.263], [0.813, 10.235, 4.716], [0.041, 6.674, 4.159], [0.8, 2.034, 8.949], [1.13, 7.781, 8.934], [5.416, 2.784, 7.741], [4.794, 11.108, 1.497], [4.786, 4.797, 2.936], [2.386, 2.511, 4.384], [11.117, 7.005, 6.752], [9.278, 10.4, 0.226], [4.55, 1.762, 11.002], [4.512, 7.662, 6.271], [5.875, 8.876, 1.538], [10.358, 9.437, 9.29], [3.352, 9.185, 0.467], [2.549, 7.445, 4.342], [6.879, 1.423, 5.94], [2.194, 5.876, 7.546], [7.618, 2.28, 0.689], [9.546, 9.051, 2.45], [9.461, 5.937, 10.873], [5.938, 6.149, 0.9], [5.448, 10.002, 10.315], [3.044, 4.228, 0.921], [6.211, 3.722, 10.025], [4.374, 1.358, 5.798], [2.956, 9.642, 5.902], [9.516, 10.608, 4.52], [10.992, 2.986, 6.812], [3.775, 2.189, 2.29], [9.693, 0.763, 9.205], [4.307, 5.147, 5.983], [0.009, 5.39, 8.898], [7.487, 4.618, 2.443], [1.918, 5.059, 5.129], [11.101, 3.873, 4.288], [1.52, 5.527, 2.532], [5.662, 0.079, 7.836], [0.687, 9.862, 7.339], [6.721, 1.127, 9.928], [5.684, 3.315, 1.218], [4.526, 8.95, 3.869], [7.17, 2.196, 3.363], [11.065, 1.435, 0.052], [0.498, 4.811, 0.247], [1.703, 10.177, 9.824], [9.031, 2.476, 5.284], [9.971, 3.393, 9.977]], "Si": [[2.904, 1.978, 5.83], [10.418, 10.011, 1.338], [2.811, 4.83, 6.48], [10.142, 3.647, 5.59], [10.969, 11.177, 3.934], [1.919, 9.964, 0.248], [6.168, 2.338, 10.88], [7.158, 3.092, 1.999], [6.148, 4.128, 8.422], [5.542, 1.423, 6.931], [5.928, 8.583, 3.132], [1.595, 10.471, 6.147], [10.214, 6.647, 5.445], [0.885, 2.692, 3.803], [10.641, 1.942, 9.823], [4.874, 9.755, 0.604], [5.249, 6.262, 6.796], [6.395, 10.889, 9.296], [8.849, 9.2, 3.947], [1.6, 6.18, 4.055], [3.787, 1.089, 1.072], [9.192, 10.447, 9.807], [1.501, 4.294, 1.408], [7.331, 7.445, 4.831], [0.762, 1.229, 1.345], [7.772, 5.03, 6.418], [10.5, 4.898, 10.263], [0.698, 9.334, 8.884], [7.444, 2.586, 4.918], [0.792, 6.496, 8.029], [1.149, 2.305, 7.411], [4.238, 3.695, 1.891], [6.147, 5.67, 2.377], [3.646, 8.396, 5.116]], "Sr": [[10.705, 6.923, 1.518], [7.07, 6.379, 10.126], [8.753, 0.13, 6.89]]}}, "run_times": ["melt and quench on the learned potential PET-MAD-S 1.6 (with VASP's single points, to correct its pressure), 6 runs (100 to 101 atoms): 5,862 to 7,423 s each on 4 vCPUs (AMD EPYC).", "r²SCAN+rVV10 relaxation in VASP, 6 runs (100 to 101 atoms): 338 to 11,086 s each on 16 vCPUs (AMD EPYC).", "r²SCAN response to a field in VASP, 4 runs (100 to 101 atoms): 1,685 to 4,202 s each on 16 vCPUs (AMD EPYC).", "r²SCAN+rVV10 force constants in VASP, 4 runs (100 to 101 atoms): 456 to 680 s each on 16 vCPUs (AMD EPYC).", "r²SCAN+rVV10 elastic constants in VASP, 6 runs (100 to 101 atoms): 902 to 1,558 s each on 16 vCPUs (AMD EPYC, Intel Xeon).", "HSE06 levels in VASP, 4 runs (100 to 101 atoms): 122 to 215 s each on 16 vCPUs (AMD EPYC).", "r²SCAN optical spectrum in VASP, 4 runs (100 to 101 atoms): 498 to 819 s each on 16 vCPUs (AMD EPYC)."]}